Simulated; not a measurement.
{"formula": "Bi2NiInO6", "space_group": "Pc", "property": "magnetic ordering temperature, exchange couplings and magnons", "method": {"name": "r²SCAN linear response, with a classical Monte Carlo", "program": "The DFT code and UppASD 6.0.2"}, "notes": ["These values belong to the calculated collinear order, which may well not be the real one, and another order would have others.", "The spins are turned slightly, with all the electrons free to relax, and the energy is mapped on E = −Σ J e·e over pairs of unit vectors, so a positive J favours parallel spins.", "The magnons are from linear spin-wave theory without anisotropy.", "The response leaves out the U with which the crystal was relaxed.", "The Curie–Weiss temperature is much rougher than an ordering temperature, and can have the wrong sign where couplings compete.", "A coupling's neighbours are the number of such pairs that an atom of its first site has, on average.", "With the same couplings, quantum spins S would have mean-field and Curie–Weiss temperatures (S + 1)/S times as large as these classical ones.", "An element's sites are numbered as they come in the structure.", "The values leave out spin–orbit coupling.", "The remaining notes are on the crystal's structure and ground state.", "In our tests on oxides of divalent Mn or Ni, the gap in r²SCAN with a U was mostly too narrow, by up to 1.8 eV.", "r²SCAN+U can choose the wrong magnetic order, or give one to a crystal that really has none."], "values": {"neel_temperature_K": 65, "mean_field_temperature_K": 97, "curie_weiss_temperature_K": -63, "model_keeps_the_order": true, "magnon_bandwidth_meV": 34, "fastest_magnon_speed_km_per_s": 15, "slowest_magnon_speed_km_per_s": 4.6, "mean_spins_with_what_they_induce_μB": {"Ni": 1.96}, "chief_couplings": [{"pair": "Ni–Ni", "distance_Å": 5.47, "neighbours": 2, "spins": "parallel", "J_meV": 2.18}, {"pair": "Ni–Ni", "distance_Å": 5.61, "neighbours": 2, "spins": "opposed", "J_meV": -4.3}, {"pair": "Ni–Ni", "distance_Å": 5.63, "neighbours": 2, "spins": "opposed", "J_meV": -4.43}, {"pair": "Ni–Ni", "distance_Å": 5.67, "neighbours": 2, "spins": "opposed", "J_meV": -0.61}, {"pair": "Ni–Ni", "distance_Å": 5.69, "neighbours": 2, "spins": "opposed", "J_meV": 0.34}, {"pair": "Ni–Ni", "distance_Å": 5.91, "neighbours": 2, "spins": "parallel", "J_meV": -1.22}, {"pair": "Ni–Ni", "distance_Å": 10.04, "neighbours": 2, "spins": "opposed", "J_meV": -1.02}, {"pair": "Ni–Ni", "distance_Å": 10.04, "neighbours": 2, "spins": "opposed", "J_meV": -0.65}]}, "structure": {"cell": {"a": 5.467, "b": 5.913, "c": 9.606, "beta": 124.46}, "sites": [["Bi", "2a", 0, 0.1953, 0], ["Bi", "2a", 0.4476, 0.2959, 0.4679], ["Ni", "2a", 0.714, 0.2549, 0.2253], ["In", "2a", 0.2167, 0.2475, 0.729], ["O", "2a", 0.0796, 0.0822, 0.2632], ["O", "2a", 0.3399, 0.4296, 0.1813], ["O", "2a", 0.4381, 0.0315, 0.6442], ["O", "2a", 0.6042, 0.3005, 0.9833], ["O", "2a", 0.8325, 0.1877, 0.4674], ["O", "2a", 0.9456, 0.4255, 0.7933]], "relaxed_in": "r²SCAN+U (U = 2.4 eV on Ni)", "starting_structure": "a calculated one from the Alexandria database"}, "ground_state": {"method": "r²SCAN+U", "program": "dft", "energy_above_hull_meV_per_atom": 81, "magnetic_order": "antiferromagnetic", "kind_of_order_is_decided_in_this_method": null}, "notes_on_the_results": {"notes": ["In this calculation it is an insulator, with a gap of 0.35 eV. That is judged on a k-mesh, between whose points so narrow a gap may close. The moments on Bi1 (0.12 μB), O4 (0.14 μB), O3 (0.17 μB), O6 (0.15 μB) and O2 (0.11 μB) count as induced, and not as spins. Induced moments are by Hirshfeld's partitioning.", "All of one atom's couplings add up to: Ni +25.0 meV. In such a sum each counts as positive where it favours this order. The model fades them out between 7 and 14 Å, and each sum is of the faded ones, though the chief couplings are given whole. In the model, parallel spins lie 21 meV per spin above this order, with the structure held.", "In the model this order is stable against every small turn, so no spiral, canting or other order lies lower.", "The response is on a k-mesh of 72 points, with a smearing of 0.05 eV.", "For Cr, Mn, Fe and Ni, r²SCAN's couplings are usually too strong (judging by Alaei et al., arXiv:2504.15764). Classical spins order too low, which partly hides that in the temperature.", "The remaining notes are on the crystal's structure and ground state.", "Whether the kind of order is decided isn't given, since it didn't pass our checks.", "The crystal's relaxation began in space group P2_1/c with 20 atoms in the primitive cell, and didn't keep that symmetry.", "Against the structure on which the magnetic orders were first compared, the lowest one's relaxation shifts atoms by up to 0.18 Å."]}, "run_times": {"this_property": ["r²SCAN single point (40 atoms, 36 k-points, spin-polarised, light settings): 1.8 min on 16 vCPUs (Intel Xeon).", "r²SCAN single point with exchange couplings (40 atoms, 72 k-points, spin-polarised): 6.2 min on 60 vCPUs (Intel Xeon).", "UppASD, classical Heisenberg Monte Carlo temperature scan with the model's ground state and spin waves (4 spins and 164 couplings per cell, supercells of some thousands of spins): 2.7 min on 2 vCPUs (AMD EPYC).", "Together these used 6.7 vCPU-hours."]}}